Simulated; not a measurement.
{"step": "CF3C(O)O* → CF3CO* + O*", "face": "Ru(0001)", "about": "Part of a network of reactions for the thermal atomic layer deposition of Ru on itself. The slab was cut from the crystal at rev-vdW-DF2's lattice (a = 2.711, c = 4.276 Å), and is 6.4 Å thick, with its lowest 50% of atoms held. In rev-vdW-DF2's tests of this slab with Cl, CO and an adatom, a finer k-mesh than the energies' moved an energy of adsorption by up to 0.01 eV (0.5%), a wider cell (where the site was the same) by 0.01 eV (0.6%), and more held layers by 0.07 eV (3.3%), where the percentages are of those energies' mean size.", "method": "Plane-wave PAW DFT in our DFT code. rev-vdW-DF2 made the structures and vibrations, from starts that learned potentials proposed, and r²SCAN+rVV10, optB88-vdW and RPBE are single points on those structures. optB88-vdW is close kin to rev-vdW-DF2, so their agreement shows little, and RPBE has no dispersion, so it binds large fragments too weakly. A star marks what is adsorbed. Each fragment is alone in its cell on a clean face, where a film that grows is crowded and rough. Energies are electronic, with no zero-point energy unless they say so. The slab is Ru64, with its lowest 32 atoms held, in a cell of 1.02 nm² by 25 Å, with a dipole correction. Its k-mesh is 2×2 shifted for structures and 3×3 shifted for energies, which are extrapolated from a Gaussian smearing of 0.2 eV. Each energy had a search for lower electronic states. rev-vdW-DF2's also tested for a magnet, and the other methods have spin only where it found one. Wavenumbers are with the slab held still, so by the reduced mass the stretch of a bond to one of its atoms is too low, by up to about half where that atom is much the lighter. Reactants and products are each at their lowest found, and apart, from runs that aren't among those timed here. Atoms count as bonded within 1.22 times the sum of their covalent radii plus 0.1 Å, and hollows of different stacking aren't told apart.", "search": "The learned potential PET-MAD began 18 scans and 40 guesses with the bonds half made, and refined the lowest, which it also tried at 24 other places. Another learned potential climbed from 32 copies of the lowest tops. DFT tried 2 of the lowest paths, and a lower one may exist. Moves between sites and conformers are taken to be faster than the step. One calculator jumped between all these structures, which is the likely cause of any warning on its trajectory's energy.", "known_errors": ["Against 15 barriers of small molecules on Ru, Rh, Ir and NiAl, derived from measurements (three are those of functionals that match molecular beams, one of them RPBE), the mean absolute error was 0.41 eV (46% of the mean size) in rev-vdW-DF2, 0.50 (55%) in r²SCAN+rVV10, 0.35 (39%) in optB88-vdW and 0.16 (18%) in RPBE. On average rev-vdW-DF2 put the 7 from the gas 0.56 eV (77%) too low, the 5 splittings on the surface 0.29 eV (31%) too low and the 3 recombinations 0.28 eV (22%) too high. In rev-vdW-DF2, 29 differences between them of over 0.2 eV (0.87 on average) were 58% off, and 86% had the right sign. So rev-vdW-DF2 missed our pass mark (0.2 eV and 25%, with differences under 50% off and 85% right in sign). RPBE met it. Trends between faces are barely tested. No measured case had a halogen, a precursor or a large ligand, or was on Mo or a silicide.", "A random 162 steps were searched again on PET-MAD alone, about three times as hard and from another seed. In rev-vdW-DF2 its top was over 0.1 eV lower (about 14% of a typical barrier) in 24, and that much higher in 11. Only 10 of the lower ones were converged saddles that lead to the products, and those were at most 0.5 eV lower.", "As a test of the program alone, VASP made r²SCAN+rVV10 single points on the same structures for 1099 steps of smaller fragments without spin. Its barriers differed from our DFT code's by a mean 0.004 eV (0.6% of their mean size), and by at most 0.03."], "outcome": "The top is a saddle that was converged on DFT's forces, with a negative curvature along its mode. DFT relaxations from its two sides gave the structures before and after it. Those could stop at 0.05 eV/Å, so either may be a shelf and no true minimum.", "top_above_the_reactants_eV": {"rev-vdW-DF2": 0.72, "r²SCAN+rVV10": 0.7, "optB88-vdW": 0.75, "RPBE": 1.11, "range": "0.41 eV, 50% of their mean size (0.05 eV without RPBE)"}, "reaction_energy_eV": {"rev-vdW-DF2": -0.43, "r²SCAN+rVV10": -0.51, "optB88-vdW": -0.39, "RPBE": 0.09, "range": "0.60 eV, 169% of their mean size (0.12 eV without RPBE)", "signs": "differ, but only by RPBE's"}, "rates": {"about": "By transition-state theory, at kT/h over the highest in free energy of the top and the two sides, with no tunnelling, diffusion or count of equivalent paths. Where two fragments meet, a constant is per site, and is to be multiplied by both coverages. The adsorbate's atoms vibrate harmonically on a rigid slab, with imaginary modes and those under 50 cm⁻¹ raised to that, which understates the entropy of what is loosely bound.", "°C": [200, 300, 400], "forward": {"rev-vdW-DF2_zero_point_change_to_the_top_eV": -0.08, "rev-vdW-DF2_prefactor_over_the_top_at_300_°C_per_s": "2.3e+12", "log10_rate_constant_per_s": {"rev-vdW-DF2": [5.5, 6.8, 7.6], "r²SCAN+rVV10": [5.7, 6.9, 7.7], "optB88-vdW": [5.1, 6.4, 7.4], "RPBE": [1.3, 3.3, 4.7], "range": [4.4, 3.6, 3.0], "range_without_RPBE": [0.6, 0.5, 0.3]}}, "backward": {"rev-vdW-DF2_zero_point_change_to_the_top_eV": 0.01, "rev-vdW-DF2_prefactor_over_the_top_at_300_°C_per_s": "4.9e+12", "log10_rate_constant_per_s": {"rev-vdW-DF2": [0.4, 2.5, 4.0], "r²SCAN+rVV10": [-0.3, 1.9, 3.5], "optB88-vdW": [0.4, 2.5, 4.1], "RPBE": [1.7, 3.6, 5.0], "range": [2.0, 1.7, 1.5], "range_without_RPBE": [0.7, 0.6, 0.6]}}}, "in_rev-vdW-DF2": {"apart": {"CF3C(O)O*": "O to 1 Ru (×2)", "O*": "O to 3 Ru", "CF3CO*": "O to 1 Ru; C to 2 Ru"}, "along_the_path": {"before": {"eV_against_the_top_on_the_structures_mesh": -0.75, "parting_C2–O3_Å": 1.26, "bonded": "O to 1 Ru (×2)"}, "top": {"eV_against_the_top_on_the_structures_mesh": 0.0, "parting_C2–O3_Å": 1.67, "bonded": "O to 1 Ru; C to 1 Ru; O to 3 Ru"}, "after": {"eV_against_the_top_on_the_structures_mesh": -1.13, "parting_C2–O3_Å": 2.94, "bonded": "O to 1 Ru; C to 2 Ru; O to 3 Ru"}}, "at_the_top": {"bonds_to_the_slab_Å": {"O1–Ru(s)": [2.13], "C2–Ru(s)": [2.07], "O3–Ru(s)": [2.07, 2.1, 2.22]}, "own_bonds_Å": {"O1–C2": 1.28, "C2–O3": 1.67, "C2–C4": 1.53, "C4–F5": 1.35, "C4–F6": 1.35, "C4–F7": 1.35}, "bader_charge_e": -1.12, "bader_charges_e": {"O1": -1.06, "C2": 0.86, "O3": -0.84, "C4": 1.79, "F5": -0.64, "F6": -0.62, "F7": -0.61}, "work_function_eV": {"clean": 5.3, "with_it": 5.67}, "d_band_centre_of_the_bonded_atoms_when_clean_eV": -1.46, "largest_move_of_a_slab_atom_Å": 0.09, "wavenumbers_cm-1": "368i 39 54 64 137 159 228 273 357 371 442 466 501 559 618 705 882 1087 1114 1177 1333", "structure_Å": "O1 0.00 0.00 2.07; C2 0.66 -1.09 1.98; O3 2.21 -0.88 1.42; C4 0.78 -1.92 3.26; F5 1.66 -2.95 3.13; F6 -0.43 -2.44 3.57; F7 1.19 -1.17 4.30; Ru(s) -0.40 0.55 0.04; Ru(s) 0.92 -1.82 0.06; Ru(s) 3.69 -1.81 0.05; Ru(s) 2.34 0.64 0.02"}}, "run_times": ["a search for a fragment's poses with the learned potential PET-MAD (71 atoms): 637 s on 16 vCPUs (Intel Xeon).", "a search for a step's saddles with the learned potential PET-MAD (71 atoms): 1,170 s on 16 vCPUs (Intel Xeon).", "rev-vdW-DF2 search for a saddle and its ends in our DFT code, with the learned potential PET-MAD choosing the steps (71 atoms): 1,297 s on 16 vCPUs (AMD EPYC).", "rev-vdW-DF2 relaxation of a slab in our DFT code (64 atoms): 29 s on 16 vCPUs (AMD EPYC).", "rev-vdW-DF2 single point on a slab in our DFT code, with a search for lower electronic states, 3 runs (64 to 71 atoms): 18 to 1,750 s each on 16 vCPUs (AMD EPYC, Intel Xeon).", "r²SCAN+rVV10 single point on a slab in our DFT code, with a search for lower electronic states, 2 runs (64 to 71 atoms): 115 to 168 s each on 16 vCPUs (AMD EPYC).", "optB88-vdW single point on a slab in our DFT code, with a search for lower electronic states, 2 runs (64 to 71 atoms): 35 to 49 s each on 16 vCPUs (AMD EPYC).", "RPBE single point on a slab in our DFT code, with a search for lower electronic states, 2 runs (64 to 71 atoms): 31 to 47 s each on 16 vCPUs (AMD EPYC).", "searches for saddles and their ends with a learned potential, and not DFT (71 atoms): 18 s on one shared H100.", "rev-vdW-DF2 force constants of an adsorbate by finite differences in our DFT code, 2 runs (71 atoms): 347 to 352 s each on 16 vCPUs (AMD EPYC)."]}